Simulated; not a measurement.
{"formula": "Mg2P2Se6", "space_group": "R-3", "property": "pair of antisites", "of": {"defect": "P and Se on each other's sites", "charge": 0}, "method": {"name": "r²SCAN+rVV10 supercell, relaxed in a fixed cell", "program": "dft", "known_error": "It wasn't checked against measurement; in our tests larger cells changed it by up to 0.52 eV, and may change it by more where the two atoms aren't neighbours or leave their sites."}, "notes": ["Two nearby atoms of unlike elements, from among P and Se, were exchanged in a supercell of 70 atoms that repeats every 11.9 Å, and all atoms were relaxed in the fixed cell.", "Only the neutral defect was calculated, though in a crystal with a gap a charged one may cost less.", "The remaining notes are on the crystal's structure and ground state.", "The gap in r²SCAN+rVV10 is typically 20 to 30% too narrow, by our tests."], "caution": "Some of these results are doubtful; see the notes after them.", "values": {"energy_to_exchange_two_nearby_atoms_eV": 3.57}, "structure": {"cell": {"a": 6.394, "c": 20.234}, "sites": [["Mg", "6c", 0, 0, 0.1678], ["P", "6c", 0, 0, 0.4451], ["Se", "18f", 0.0016, 0.3384, 0.2514]], "relaxed_in": "r²SCAN+rVV10", "starting_structure": "a measured one from the Crystallography Open Database"}, "ground_state": {"method": "r²SCAN+rVV10", "program": "dft", "energy_above_hull_meV_per_atom": 0, "magnetic_order": "none"}, "notes_on_the_results": {"notes": ["The pair is P–Se (2.19 Å), whose exchange takes 3.57 eV.", "The mean distance to the atoms that were nearest to each site goes from 2.20 to 2.34 Å with Se on P's site (2 P and 2 Se, which end at 2.15 to 2.43 Å) and from 2.19 to 2.15 Å with P on Se's site (1 Se).", "The crystal's gap in r²SCAN+rVV10 is 2.44 eV, and the swap leaves 2.0 empty states in it, about 1.7 eV above the valence band. Its filled levels lie up to about 0.2 eV above the valence band.", "A learned potential (PET-OMat) gave DFT its first guess, and found no other low minimum by pushing the atoms around this pair, leaving aside any in which it goes back. The relaxation kept any symmetry that the pair has, which may be all that stops its atoms from going back."]}, "run_times": {"this_property": ["The learned potential PET-OMat, relaxations of a supercell with an antisite pair (70 atoms, 1 defect position): 39 s on 16 vCPUs (AMD EPYC).", "r²SCAN+rVV10 relaxation in a fixed cell, 2 runs (70 atoms, 4 k-points): 37 s (5 steps) and 44 s (7 steps) on 16 vCPUs (AMD EPYC).", "r²SCAN+rVV10 single point, 3 runs (70 atoms): from 39 s (4 k-points, spin-polarised) to 1.7 min (3×3×3 k-mesh) on 16 vCPUs (AMD EPYC), summing to 3.1 min.", "r²SCAN+rVV10 single point, 2 runs (10 atoms): 7 s (28 k-points) and 13 s (189 k-points) on 4 vCPUs (AMD EPYC).", "Together these used 84 vCPU-minutes.", "Its runs, timed or not, include those on the perfect crystal."]}}